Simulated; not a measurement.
{"subject": "A step of wet etching: the Sn–O bond of Sn(OH)₃–OSn(OH)₂CH₃, attacked in water by HCl, with 3 further water molecules", "context": "The cluster is a free molecule that stands for one site of a tin-oxo resist, with no lattice to hold it. A metal starts with at most four neighbours here, fewer than it has in many solids, and so may react far more easily than its film. Its levels include its uptake of water, which is taken to be fast, so they aren't like for like with a nonmetal's. It can take up only the case's own few waters, which it shares with any second metal, so it may still have too few. The etchant is met in hydrochloric acid and the SC-2 clean. Clusters and etchants are crossed systematically, so this needn't be a workable etch, and one step's rate isn't a film's etch rate.", "cluster_smiles": "[CH3][Sn]([OH])([OH])[O:2][Sn:1]([OH])([OH])[OH]", "etchant_smiles": "[ClH:3]", "numbered_atoms": "1 is the centre, 2 leaves it, and 3 or an atom like it attacks. Protons on N, O, S and halogens are free to move, so the names are of the starting forms.", "total_charge": 0, "method": {"search": "A learned potential (OrbMol-v2), with a correction for the solvent that we fitted to DFT, searched at random for the complexes, intermediates and saddles, with protons passing directly or by way of the other molecules. It kept only paths on which the named etchant breaks the named bond, though a water may bind the centre too, and which leave the cluster's other bonds whole. So an attack by another of the molecules, on another bond or on a capping group may be faster. It also left out structures with a further bridge to a metal, which can be much lower. Most of that search ran on a quicker network that we taught to copy the potential, which then refined the lowest. A second search tried more of the waters on each metal, and other ways of sharing them and their protons, at the minima and saddles of the likelier paths, and a third did so again at those that then seemed to decide the barrier. DFT converged those that seemed clearly lower, and ωB97M-V chose among them. B3LYP-D4 binds each of a metal's ligands about 10 kJ/mol more weakly than ωB97M-V. That, and its liking for H₃O⁺, were then allowed for in choosing those forms, the paths and the side wells. All structures are closed shells, so no path by way of radicals, or of the solid's own electrons and holes, was searched.", "structures_and_vibrations": "B3LYP-D4 in PySCF, in a C-PCM continuum of water with SMD's radii (but at least 2 Å for metals), then converged the lowest candidates, followed each saddle downhill to both its ends by relaxations in short steps, and gave the vibrations, by differences of its forces. Its basis is def2-SVP on H to F, and def2-TZVP on heavier atoms without the main groups' f functions, with diffuse functions on N, chalcogens and halogens. Every structure, vibration and energy here is from DFT or beyond. ", "energies": "Final energies are single points by PySCF, in the def2-TZVPD basis with density fitting, in SMD's continuum of water at 25 °C, with SMD18's radii for Br and I and at least 2 Å for each metal. Elements past Kr have def2's scalar-relativistic core potentials, and there is no other relativity, no spin–orbit coupling and no counterpoise correction. The second continuum is C-PCM, with 1.2 times the van der Waals radii (1.32 Å for H, and at least 2.4 Å for metals) and no surface tensions. The values in a vacuum are on the same structures. There most ions with two or more negative charges don't bind their last electrons, which only the basis holds in. CCSD(T) is a composite estimate of its basis limit in a vacuum, with ωB97M-V's solvation energy added: Hartree–Fock in quadruple zeta, MP2's correlation extrapolated from triple and quadruple zeta (both by PySCF), and Psi4's DLPNO-CCSD(T) less its local MP2 in triple zeta, with its normal cut-offs, but for a tight one on pairs and looser ones on triples. The bases are jun-cc-pV(n+d)Z for H, B to F and Al to Cl, cc-pwCVnZ for the d block, and aug-cc-pwCVnZ less its highest diffuse shell for the heavier p block, with core potentials from Cu on. The d block's outer cores and the heavier p block's d shells are correlated, and other cores are frozen. On 14 small reactions of ours, the local approximation was 0.014 eV (0.6% of their mean size) from canonical CCSD(T) on average, and at most 0.04 eV (3%), and bound every complex a little too weakly.", "charges_and_bond_orders": "Charges, Wiberg's bond orders (both in intrinsic atomic orbitals) and frontier levels are ωB97M-V's in SMD. Atoms are numbered by their lines in that point's own structure, and angles are in degrees.", "free_energies": "A free energy adds to each method's energy the zero-point and thermal terms of a rigid rotor and harmonic oscillator, with Grimme's free-rotor entropy for soft modes, at 1 mol/L. Each state is the lowest arrangement that was found for it, with no symmetry number or entropy of conformers, so values are for one bond. Changes of conformer and of hydrogen bonds, the moves of protons away from an intermediate's centre or within the reactants' and products' complexes, and a metal's uptake of water are all taken to be fast.", "barriers_and_rates": "The barrier is the largest rise in free energy along the path, from the separate reactants, their complex, or any intermediate that is reached before that rise's top. B3LYP-D4, with estimated thermal terms, judges which minima off the path are so reached. But where such a minimum seemed deep enough to raise the barrier, and its way in lay within about 30 kJ/mol of that top, ωB97M-V at 25 °C settles it for all methods. Every method's barrier is along the path that is lowest by ωB97M-V, which needn't be its own lowest. Rates are Eyring's, with no tunnelling or recrossing. The continuum is that of pure water at 25 °C at every temperature, which is a rough stand-in for a hot or concentrated bath, and its own entropy is counted in the energy. Bringing molecules together costs a gas's entropy here, so a barrier from the separate reactants probably grows too fast with temperature, by roughly 15 kJ/mol in 100 K, and these rates give no reliable activation energy."}, "known_errors": "These calculations missed their check against measurements, in every method. On 31 measured rates of molecules in water, ωB97M-V's barriers are 13 kJ/mol (17%) off on average, which is over a hundredfold in rate. It orders 49 of 53 clearly different pairs of molecules' rates rightly, but its differences are about as far off as the measured ones are large. Against 19 etch rates of Si, Ge and their compounds, each taken as one site's barrier, it's 27 kJ/mol (30%) off, and orders only 16 of 21 clear pairs rightly, so it doesn't predict selectivities. Its 22 activation energies are 30 kJ/mol (51%) too low on average. No molecule tested an oxidation, fluoride's attack on Si, or any bond of Si or Ge but Si–O, and nothing tested HfO₂, ZrO₂, a low-k film or any III–V compound but AlN. For metals, ωB97M-V's barriers are 15 kJ/mol (29%) too low on average for eight exchanges on dissolved Al and Ga. Against nine etch rates of metals' oxides they are 44 (54%) too low, and order only 8 of 14 clear pairs rightly. In our own tests, three new searches in place of the one, with an earlier and less thorough way of following them up, moved 102 barriers by 4 kJ/mol (6%) on average, 13 of them by over 10, and by at most 26. Converging and vibrating the structures again in a triple-zeta basis on every atom moved 21 smaller cases' barriers by 1.2 kJ/mol (1.4%) on average, and by at most 4. The forces leave out the grid's response. Adding it, on a finer grid, moved 34 structures' free energies by 0.3 kJ/mol on average (0.4% of a typical barrier), and by at most 3.", "separate_reactants": {"about": "The zero of every level is the cluster alone at 1 mol/L, and the etchant together with its waters at 1 mol/L, each in the continuum. That leaves out the coming together of Cl⁻ and H₃O⁺ from a dilute bath, whose free energy is +22 kJ/mol by ωB97M-V at 1 mol/L, from three waters round each. Its metal has taken up no more water there, so the other levels include any that it then binds.", "cluster": {"centre": "Sn6", "centre's_charge": 2.01, "centre's_neighbours": [{"atoms": "Sn6–O5", "group": "O(Sn), which leaves", "length_ang": 1.967, "bond_order": 0.71, "charge": -1.04, "hydrogen_bonds_accepted": 0}, {"atoms": "Sn6–O7", "group": "OH", "length_ang": 1.985, "bond_order": 0.7, "charge": -0.94, "hydrogen_bonds_accepted": 0, "angle_from_the_leaving_atom": 109}, {"atoms": "Sn6–O8", "group": "OH", "length_ang": 1.983, "bond_order": 0.7, "charge": -0.92, "hydrogen_bonds_accepted": 0, "angle_from_the_leaving_atom": 112}, {"atoms": "Sn6–O9", "group": "OH", "length_ang": 1.981, "bond_order": 0.7, "charge": -0.92, "hydrogen_bonds_accepted": 0, "angle_from_the_leaving_atom": 113}], "highest_filled_eV": -10.834, "lowest_empty_eV": -0.258}, "etchant_with_its_waters": {"molecules": "Cl⁻ + H₃O⁺ + 2 H₂O", "highest_filled_eV": -9.665}}, "mechanism": "binding first: the metal takes a new group, beside its waters or in place of one, and the bond breaks afterwards", "lowest_path_found": [{"point": "the reactants' complex", "molecules": "Sn₂CH₁₅O₉⁺ + Cl⁻", "free_energy_at_25_C_kJ_per_mol": {"ωB97M-V": -75.6, "PBE0-D3(BJ)": -58.1, "r²SCAN-D4": -76.4, "LC-ωPBE-D3(BJ)": -67.9, "ωB97M-V in C-PCM": -75.3}, "energy_without_thermal_terms_by_ωB97M-V_kJ_per_mol": -151.8, "centre": "Sn6", "centre's_charge": 1.95, "centre's_neighbours": [{"atoms": "Sn6–O5", "group": "OH(Sn), which leaves", "length_ang": 2.192, "bond_order": 0.36, "charge": -0.84, "hydrogen_bonds_accepted": 0}, {"atoms": "Sn6–O7", "group": "OH₂", "length_ang": 2.218, "bond_order": 0.34, "charge": -0.72, "hydrogen_bonds_accepted": 0, "angle_from_the_leaving_atom": 85}, {"atoms": "Sn6–O8", "group": "OH₂", "length_ang": 2.193, "bond_order": 0.34, "charge": -0.73, "hydrogen_bonds_accepted": 0, "angle_from_the_leaving_atom": 82}, {"atoms": "Sn6–O9", "group": "OH", "length_ang": 2.018, "bond_order": 0.61, "charge": -0.96, "hydrogen_bonds_accepted": 0, "angle_from_the_leaving_atom": 167}, {"atoms": "Sn6–O12", "group": "OH", "length_ang": 2.019, "bond_order": 0.62, "charge": -0.97, "hydrogen_bonds_accepted": 0, "angle_from_the_leaving_atom": 88}, {"atoms": "Sn6–O13", "group": "OH", "length_ang": 2.017, "bond_order": 0.62, "charge": -0.96, "hydrogen_bonds_accepted": 0, "angle_from_the_leaving_atom": 92}], "imaginary_modes_counted_as_real_per_cm": ["74i"]}, {"point": "saddle 1", "what": "Between the two ends of its descents, Sn6–Cl10 forms.", "unstable_mode_per_cm": "72i", "that_mode_mostly_changes": ["Sn6–Cl10"], "free_energy_at_25_C_kJ_per_mol": {"ωB97M-V": -44.0, "PBE0-D3(BJ)": -23.6, "r²SCAN-D4": -45.7, "LC-ωPBE-D3(BJ)": -33.7, "ωB97M-V in C-PCM": -54.6}, "energy_without_thermal_terms_by_ωB97M-V_kJ_per_mol": -121.0, "centre": "Sn6", "centre's_charge": 1.93, "centre's_neighbours": [{"atoms": "Sn6–O5", "group": "OH(Sn), which leaves", "length_ang": 2.169, "bond_order": 0.37, "charge": -0.83, "hydrogen_bonds_accepted": 0}, {"atoms": "Sn6–O7", "group": "OH", "length_ang": 2.004, "bond_order": 0.66, "charge": -0.93, "hydrogen_bonds_accepted": 0, "angle_from_the_leaving_atom": 87}, {"atoms": "Sn6–O8", "group": "OH", "length_ang": 2.024, "bond_order": 0.63, "charge": -0.95, "hydrogen_bonds_accepted": 0, "angle_from_the_leaving_atom": 172}, {"atoms": "Sn6–O9", "group": "OH", "length_ang": 2.03, "bond_order": 0.56, "charge": -0.89, "hydrogen_bonds_accepted": 1, "angle_from_the_leaving_atom": 84}, {"atoms": "Sn6–Cl10", "group": "Cl", "length_ang": 3.263, "bond_order": 0.14, "charge": -0.74, "hydrogen_bonds_accepted": 2, "angle_from_the_leaving_atom": 66}, {"atoms": "Sn6–O13", "group": "OH", "length_ang": 2.042, "bond_order": 0.56, "charge": -0.88, "hydrogen_bonds_accepted": 1, "angle_from_the_leaving_atom": 90}]}, {"point": "intermediate 1", "what": "an intermediate with the bond whole, and a new group other than water on the metal", "molecules": "Sn₂CH₁₅O₉Cl", "free_energy_at_25_C_kJ_per_mol": {"ωB97M-V": -96.3, "PBE0-D3(BJ)": -72.4, "r²SCAN-D4": -96.0, "LC-ωPBE-D3(BJ)": -88.0, "ωB97M-V in C-PCM": -106.4}, "energy_without_thermal_terms_by_ωB97M-V_kJ_per_mol": -166.4, "centre": "Sn6", "centre's_charge": 1.83, "centre's_neighbours": [{"atoms": "Sn6–O5", "group": "OH(Sn), which leaves", "length_ang": 2.149, "bond_order": 0.39, "charge": -0.85, "hydrogen_bonds_accepted": 0}, {"atoms": "Sn6–O7", "group": "OH", "length_ang": 2.056, "bond_order": 0.53, "charge": -0.89, "hydrogen_bonds_accepted": 1, "angle_from_the_leaving_atom": 87}, {"atoms": "Sn6–O8", "group": "OH", "length_ang": 2.036, "bond_order": 0.59, "charge": -0.96, "hydrogen_bonds_accepted": 0, "angle_from_the_leaving_atom": 89}, {"atoms": "Sn6–O9", "group": "OH", "length_ang": 2.035, "bond_order": 0.59, "charge": -0.97, "hydrogen_bonds_accepted": 0, "angle_from_the_leaving_atom": 173}, {"atoms": "Sn6–Cl10", "group": "Cl", "length_ang": 2.47, "bond_order": 0.61, "charge": -0.55, "hydrogen_bonds_accepted": 0, "angle_from_the_leaving_atom": 90}, {"atoms": "Sn6–O13", "group": "OH₂", "length_ang": 2.222, "bond_order": 0.31, "charge": -0.74, "hydrogen_bonds_accepted": 0, "angle_from_the_leaving_atom": 83}]}, {"point": "saddle 2", "what": "Between the two ends of its descents, Sn6–O5 breaks.", "unstable_mode_per_cm": "70i", "that_mode_mostly_changes": ["O5–Sn6"], "free_energy_at_25_C_kJ_per_mol": {"ωB97M-V": -60.9, "PBE0-D3(BJ)": -48.4, "r²SCAN-D4": -62.5, "LC-ωPBE-D3(BJ)": -54.6, "ωB97M-V in C-PCM": -72.4}, "energy_without_thermal_terms_by_ωB97M-V_kJ_per_mol": -136.7, "centre": "Sn6", "centre's_charge": 1.83, "centre's_neighbours": [{"atoms": "Sn6–O5", "group": "OH(Sn), which leaves", "length_ang": 3.04, "bond_order": 0.06, "charge": -0.89, "hydrogen_bonds_accepted": 1}, {"atoms": "Sn6–O7", "group": "OH₂", "length_ang": 2.219, "bond_order": 0.33, "charge": -0.74, "hydrogen_bonds_accepted": 0, "angle_from_the_leaving_atom": 83}, {"atoms": "Sn6–O8", "group": "OH", "length_ang": 1.994, "bond_order": 0.66, "charge": -0.94, "hydrogen_bonds_accepted": 0, "angle_from_the_leaving_atom": 61}, {"atoms": "Sn6–O9", "group": "OH", "length_ang": 2.0, "bond_order": 0.66, "charge": -0.94, "hydrogen_bonds_accepted": 0, "angle_from_the_leaving_atom": 165}, {"atoms": "Sn6–Cl10", "group": "Cl", "length_ang": 2.453, "bond_order": 0.64, "charge": -0.52, "hydrogen_bonds_accepted": 0, "angle_from_the_leaving_atom": 96}, {"atoms": "Sn6–O13", "group": "OH", "length_ang": 1.999, "bond_order": 0.65, "charge": -0.89, "hydrogen_bonds_accepted": 1, "angle_from_the_leaving_atom": 76}]}, {"point": "the products' complex", "molecules": "SnH₇O₅Cl + SnCH₈O₄", "free_energy_at_25_C_kJ_per_mol": {"ωB97M-V": -83.7, "PBE0-D3(BJ)": -66.5, "r²SCAN-D4": -84.8, "LC-ωPBE-D3(BJ)": -78.1, "ωB97M-V in C-PCM": -94.2}, "energy_without_thermal_terms_by_ωB97M-V_kJ_per_mol": -152.4, "centre": "Sn6", "centre's_charge": 1.84, "centre's_neighbours": [{"atoms": "Sn6–O5", "group": "OH₂(Sn), which leaves", "length_ang": 4.034, "bond_order": 0, "charge": -0.75, "hydrogen_bonds_accepted": 0}, {"atoms": "Sn6–O7", "group": "OH", "length_ang": 2.029, "bond_order": 0.6, "charge": -0.96, "hydrogen_bonds_accepted": 0}, {"atoms": "Sn6–O8", "group": "OH₂", "length_ang": 2.2, "bond_order": 0.33, "charge": -0.72, "hydrogen_bonds_accepted": 0}, {"atoms": "Sn6–O9", "group": "OH", "length_ang": 2.034, "bond_order": 0.59, "charge": -0.97, "hydrogen_bonds_accepted": 0}, {"atoms": "Sn6–Cl10", "group": "Cl", "length_ang": 2.447, "bond_order": 0.64, "charge": -0.53, "hydrogen_bonds_accepted": 0}, {"atoms": "Sn6–O11", "group": "OH₂", "length_ang": 2.226, "bond_order": 0.31, "charge": -0.74, "hydrogen_bonds_accepted": 0}, {"atoms": "Sn6–O13", "group": "OH", "length_ang": 2.044, "bond_order": 0.54, "charge": -0.89, "hydrogen_bonds_accepted": 1}]}], "barrier": {"at_25_C_kJ_per_mol": {"ωB97M-V": 35.5, "PBE0-D3(BJ)": 34.5, "r²SCAN-D4": 33.5, "LC-ωPBE-D3(BJ)": 34.2, "ωB97M-V in C-PCM": 34.0}, "range_over_the_methods_kJ_per_mol": 2.0, "that_range_as_percent_of_ωB97M-V's_barrier": 6, "by_ωB97M-V_it_runs": "from intermediate 1 to saddle 2", "its_parts_by_ωB97M-V_kJ_per_mol": {"energy_in_a_vacuum": -1.0, "the_continuum": 30.7, "zero_point_energy": 1.9, "thermal_enthalpy": -4.6, "minus_T_times_entropy": 8.4}, "the_same_rise_by_the_structures'_B3LYP-D4_kJ_per_mol": 26.3}, "rates": [{"celsius": 25, "barrier_by_ωB97M-V_kJ_per_mol": 35.5, "log10_of_the_rate_per_second_with_1_mol_per_L_of_etchant_with_its_parts_together": {"ωB97M-V": 6.6, "PBE0-D3(BJ)": 6.8, "r²SCAN-D4": 6.9, "LC-ωPBE-D3(BJ)": 6.8, "ωB97M-V in C-PCM": 6.8}}, {"celsius": 80, "barrier_by_ωB97M-V_kJ_per_mol": 37.2, "log10_of_the_rate_per_second_with_1_mol_per_L_of_etchant_with_its_parts_together": {"ωB97M-V": 7.4, "PBE0-D3(BJ)": 7.7, "r²SCAN-D4": 7.7, "LC-ωPBE-D3(BJ)": 7.7, "ωB97M-V in C-PCM": 7.6}}], "other_minima": [{"point": "intermediate 2", "what": "an intermediate with the bond whole, and a new group other than water on the metal", "molecules": "Sn₂CH₁₃O₈Cl + H₂O", "free_energy_at_25_C_kJ_per_mol": {"ωB97M-V": -85.6, "PBE0-D3(BJ)": -70.2, "r²SCAN-D4": -88.5, "LC-ωPBE-D3(BJ)": -79.2, "ωB97M-V in C-PCM": -99.2}, "energy_without_thermal_terms_by_ωB97M-V_kJ_per_mol": -159.4, "centre": "Sn6", "centre's_charge": 1.81, "centre's_neighbours": [{"atoms": "Sn6–O5", "group": "O(Sn), which leaves", "length_ang": 2.029, "bond_order": 0.57, "charge": -1.06, "hydrogen_bonds_accepted": 0}, {"atoms": "Sn6–O7", "group": "OH₂", "length_ang": 2.327, "bond_order": 0.26, "charge": -0.73, "hydrogen_bonds_accepted": 0, "angle_from_the_leaving_atom": 91}, {"atoms": "Sn6–O8", "group": "OH", "length_ang": 2.06, "bond_order": 0.53, "charge": -0.91, "hydrogen_bonds_accepted": 1, "angle_from_the_leaving_atom": 88}, {"atoms": "Sn6–O9", "group": "OH", "length_ang": 2.04, "bond_order": 0.58, "charge": -0.97, "hydrogen_bonds_accepted": 0, "angle_from_the_leaving_atom": 94}, {"atoms": "Sn6–Cl10", "group": "Cl", "length_ang": 2.485, "bond_order": 0.59, "charge": -0.56, "hydrogen_bonds_accepted": 0, "angle_from_the_leaving_atom": 175}, {"atoms": "Sn6–O12", "group": "OH", "length_ang": 2.082, "bond_order": 0.5, "charge": -0.89, "hydrogen_bonds_accepted": 1, "angle_from_the_leaving_atom": 90}], "imaginary_modes_counted_as_real_per_cm": ["18i"]}], "ways_into_side_wells": [{"from": "intermediate 1", "to": "intermediate 2", "point": "saddle 3", "what": "Between the two ends of its descents, H23 moves from O5 to O11 and H24 moves from O11 to O7.", "unstable_mode_per_cm": "633i", "that_mode_mostly_changes": ["O7–H24", "O11–H24", "O5–H23"], "free_energy_at_25_C_kJ_per_mol": {"ωB97M-V": -58.4, "PBE0-D3(BJ)": -49.6, "r²SCAN-D4": -70.7, "LC-ωPBE-D3(BJ)": -57.1, "ωB97M-V in C-PCM": -72.4}, "energy_without_thermal_terms_by_ωB97M-V_kJ_per_mol": -124.0, "centre": "Sn6", "centre's_charge": 1.82, "centre's_neighbours": [{"atoms": "Sn6–O5", "group": "O(Sn), which leaves", "length_ang": 2.065, "bond_order": 0.51, "charge": -0.98, "hydrogen_bonds_accepted": 1}, {"atoms": "Sn6–O7", "group": "OH", "length_ang": 2.118, "bond_order": 0.45, "charge": -0.84, "hydrogen_bonds_accepted": 1, "angle_from_the_leaving_atom": 88}, {"atoms": "Sn6–O8", "group": "OH", "length_ang": 2.03, "bond_order": 0.6, "charge": -0.96, "hydrogen_bonds_accepted": 0, "angle_from_the_leaving_atom": 88}, {"atoms": "Sn6–O9", "group": "OH", "length_ang": 2.05, "bond_order": 0.54, "charge": -0.9, "hydrogen_bonds_accepted": 1, "angle_from_the_leaving_atom": 89}, {"atoms": "Sn6–Cl10", "group": "Cl", "length_ang": 2.479, "bond_order": 0.61, "charge": -0.54, "hydrogen_bonds_accepted": 0, "angle_from_the_leaving_atom": 179}, {"atoms": "Sn6–O12", "group": "OH₂", "length_ang": 2.244, "bond_order": 0.31, "charge": -0.73, "hydrogen_bonds_accepted": 0, "angle_from_the_leaving_atom": 91}], "other_changing_bonds": [{"atoms": "O5–H23", "length_ang": 1.373, "bond_order": 0.28}, {"atoms": "O7–H24", "length_ang": 1.318, "bond_order": 0.33}, {"atoms": "O11–H23", "length_ang": 1.095, "bond_order": 0.55}, {"atoms": "O11–H24", "length_ang": 1.129, "bond_order": 0.51}]}], "net_reaction": {"about": "That bond's reaction with the neutral reagent, between separate molecules in the continuum with no explicit water, each at 1 mol/L but for water, which is pure. Against eight measured equilibria, ωB97M-V's net reactions are 28 kJ/mol (109%) too favourable for the four in which HF replaces a borate's OH, and 6 (47%) off on average for the rest.", "smiles": "Cl + [CH3][Sn]([OH])([OH])[O][Sn]([OH])([OH])[OH] >> [CH3][Sn]([OH])([OH])[OH] + [OH][Sn]([OH])([OH])[Cl]", "free_energy_at_25_C_kJ_per_mol": {"ωB97M-V": -60.9, "PBE0-D3(BJ)": -64.1, "r²SCAN-D4": -59.5, "LC-ωPBE-D3(BJ)": -58.3, "CCSD(T)": -54.7, "ωB97M-V in C-PCM": -52.4}, "energy_without_thermal_terms_by_ωB97M-V_kJ_per_mol": -46.4}, "other_saddles_or_held_points": {"about": "These are the structures' own B3LYP-D4 energies, with no thermal terms, above the reactants' complex. None is on the paths above.", "list": [{"between": ["the reactants' complex", "intermediate 2"], "is_a_saddle": true, "energy_kJ_per_mol": 49.8, "changing_bonds_ang": ["Sn–Cl 3.38", "O–H 1.05", "O–H 1.46"]}]}, "starts_in_the_search": 11339, "series": ["Sn(OH)–OSn(OH)₂CH₃, with OH or CH₃ on the centre, in which what changes is the number of CH₃ groups on the centre", "Sn(OH)₃–OSn(OH)₂CH₃ with each etchant"], "structures_ang": {"the separate cluster": ["C 1.131 -0.032 -2.903", "Sn -0.026 0.594 -1.240", "O 0.807 1.828 0.129", "O -1.703 1.560 -1.751", "O -0.680 -0.876 -0.050", "Sn -0.523 -1.006 1.907", "O 0.363 0.633 2.590", "O 0.402 -2.670 2.458", "O -2.261 -1.334 2.800", "H 0.543 -0.776 -3.456", "H 2.060 -0.470 -2.515", "H 1.336 0.851 -3.522", "H 1.737 2.027 -0.071", "H -2.238 1.785 -0.972", "H 0.610 1.175 1.798", "H 1.297 -2.720 2.083", "H -2.856 -0.569 2.715"], "the reactants' complex": ["C -0.246 -1.772 -3.276", "Sn -0.626 -0.924 -1.372", "O -0.870 -2.454 -0.008", "O -0.430 1.195 -2.347", "O 0.921 -0.222 -0.170", "Sn 0.935 0.453 1.916", "O -1.053 1.311 1.435", "O -0.263 -1.362 2.203", "O 0.499 0.936 3.826", "Cl -0.450 3.635 -0.465", "O -2.231 -0.088 -0.496", "O 1.841 2.144 1.287", "O 2.596 -0.622 2.310", "H 0.702 -1.352 -3.635", "H -0.185 -2.860 -3.150", "H -1.078 -1.489 -3.935", "H -0.535 -1.876 1.348", "H 0.334 1.303 -2.939", "H -0.941 2.161 0.923", "H -1.072 -1.213 2.721", "H 1.220 0.664 4.415", "H -2.635 0.602 -1.048", "H -0.302 -3.218 -0.195", "H -1.598 0.744 0.808", "H 1.507 0.382 -0.659", "H 1.249 2.690 0.728", "H -0.416 1.982 -1.733", "H 3.128 -0.749 1.509"], "saddle 1": ["C -2.195 -0.160 2.758", "Sn -1.057 0.493 1.081", "O -1.639 2.438 0.982", "O -2.275 -0.243 -0.607", "O 0.287 0.933 -0.479", "Sn 1.251 -0.189 -2.065", "O 1.637 1.579 -2.923", "O 2.335 -1.041 -3.547", "O -0.648 -0.730 -2.541", "Cl 3.300 0.896 0.231", "O -0.268 -1.620 0.865", "O 0.864 0.869 2.283", "O 1.744 -1.641 -0.717", "H -2.598 0.729 3.261", "H -3.005 -0.801 2.386", "H -1.531 -0.723 3.427", "H -1.249 2.895 0.221", "H -2.949 0.390 -0.910", "H 1.208 2.304 -2.441", "H 2.553 -1.958 -3.317", "H -0.702 -1.580 -3.006", "H 0.981 1.540 -0.161", "H -0.057 -2.027 1.722", "H 0.564 -1.711 0.279", "H 1.710 0.808 1.766", "H 0.972 0.287 3.056", "H -1.701 -0.479 -1.424", "H 2.466 -1.260 -0.178"], "intermediate 1": ["C -0.131 -3.079 -0.590", "Sn -0.252 -1.337 0.630", "O -0.903 0.257 1.733", "O -1.943 -0.516 -0.744", "O 1.028 0.000 -0.451", "Sn 0.982 2.056 -1.074", "O -1.036 1.802 -1.374", "O 2.891 2.281 -0.404", "O 0.811 4.050 -1.443", "Cl 1.590 1.363 -3.365", "O -2.017 -2.377 1.818", "O 1.144 -1.778 2.056", "O 0.294 2.395 1.011", "H 0.386 -3.860 -0.017", "H -1.148 -3.399 -0.854", "H 0.437 -2.820 -1.493", "H -1.855 0.406 1.627", "H -2.083 -1.054 -1.540", "H -1.314 2.154 -2.234", "H 3.276 1.422 -0.166", "H 1.689 4.453 -1.531", "H 1.789 -0.470 -0.829", "H -2.112 -2.068 2.735", "H 1.038 2.558 1.615", "H -1.947 -3.345 1.873", "H 1.225 -1.065 2.709", "H -1.644 0.405 -1.068", "H -0.196 1.566 1.369"], "saddle 2": ["C -2.181 -0.550 -3.044", "Sn -1.106 -0.388 -1.220", "O -0.784 -1.869 0.115", "O 0.764 -1.364 -2.262", "O 0.163 1.119 -0.767", "Sn 0.848 1.119 2.195", "O -1.286 0.555 2.426", "O 0.138 2.792 1.374", "O 0.801 1.285 4.188", "Cl 3.213 1.710 1.923", "O 2.771 -1.230 -0.542", "O -2.446 0.359 0.180", "O 1.222 -0.760 1.626", "H -2.412 -1.611 -3.203", "H -3.102 0.041 -2.952", "H -1.543 -0.166 -3.851", "H -0.336 -2.628 -0.291", "H 1.005 -0.948 -3.105", "H -1.427 -0.290 2.885", "H -0.001 2.534 0.437", "H 1.668 1.540 4.542", "H 1.022 1.026 -1.209", "H 2.278 -1.001 0.292", "H 3.359 -0.478 -0.705", "H -1.797 0.489 1.524", "H -2.838 1.205 -0.087", "H 1.578 -1.310 -1.673", "H 0.429 -1.183 1.205"], "the products' complex": ["C 1.318 0.406 -3.808", "Sn 1.283 -0.316 -1.809", "O 2.996 -1.426 -1.566", "O 0.174 -1.855 -1.077", "O -0.806 0.659 -1.601", "Sn -1.576 -0.120 2.281", "O -0.482 -0.248 3.985", "O -0.167 -1.595 1.460", "O -2.764 1.460 2.760", "Cl -3.048 -1.919 3.047", "O -0.064 1.368 1.609", "O 1.666 0.893 -0.220", "O -2.274 -0.162 0.360", "H 1.074 1.476 -3.787", "H 0.563 -0.149 -4.381", "H 2.322 0.237 -4.219", "H 3.694 -1.126 -2.169", "H 0.652 -2.693 -1.188", "H 0.169 0.471 3.999", "H 0.721 -1.546 1.851", "H -2.769 1.603 3.719", "H -0.780 1.628 -1.574", "H -0.470 2.212 1.350", "H -0.049 -1.685 0.447", "H 0.612 1.135 0.875", "H 2.541 0.702 0.155", "H -1.374 0.367 -0.810", "H -3.163 0.224 0.311"], "intermediate 2": ["C 2.043 -1.467 -2.696", "Sn 0.982 -0.731 -1.018", "O 1.437 -1.213 0.902", "O 2.313 1.052 -0.680", "O -0.531 0.506 -0.943", "Sn -1.128 1.793 0.509", "O -0.157 0.465 2.155", "O -2.767 0.587 0.827", "O -2.005 3.088 -0.800", "Cl -1.783 3.219 2.435", "O -2.273 -2.013 0.867", "O 0.743 2.706 0.459", "O -0.542 -2.393 -1.029", "H 3.100 -1.203 -2.565", "H 1.904 -2.554 -2.737", "H 1.628 -0.983 -3.590", "H 1.201 -2.133 1.105", "H 3.126 0.880 -0.177", "H 0.482 -0.215 1.772", "H 1.776 1.769 -0.168", "H -1.912 2.740 -1.701", "H -2.461 -1.026 0.886", "H -1.873 -2.212 1.727", "H 0.364 0.992 2.783", "H -3.268 0.878 1.605", "H 1.008 3.053 1.325", "H -1.221 -2.293 -0.276", "H -0.185 -3.295 -0.978"], "saddle 3": ["C 1.339 -0.201 3.347", "Sn 0.661 0.709 1.553", "O -0.599 2.146 2.280", "O 1.677 2.048 0.395", "O -0.654 -0.101 0.282", "Sn -0.789 -0.020 -1.778", "O -1.816 -1.870 -1.722", "O -2.503 1.046 -1.563", "O 1.052 -0.913 -1.903", "Cl -0.921 0.120 -4.250", "O -1.869 -2.177 0.677", "O 0.325 1.928 -1.811", "O 2.246 -0.746 0.418", "H 0.827 0.282 4.190", "H 1.094 -1.270 3.299", "H 2.426 -0.059 3.412", "H -1.085 2.589 1.567", "H 0.897 2.063 -0.978", "H -1.332 -2.574 -2.184", "H 2.569 1.726 0.189", "H 1.526 -0.670 -2.714", "H -2.919 1.194 -2.426", "H -1.328 -1.226 0.690", "H -1.940 -2.190 -0.449", "H -2.758 -2.025 1.040", "H -0.279 2.688 -1.858", "H 2.279 -1.634 0.807", "H 1.875 -0.865 -0.512"]}, "run_times": ["search by a learned potential (OrbMol-v2) plus a model of solvation (28 atoms): 1,014 s on 32 vCPUs (AMD EPYC).", "convergence of saddles, with the descents to their ends, by B3LYP-D4 in C-PCM water, in PySCF, 5 runs (28 atoms): 810 to 1,349 s each on 16 vCPUs (AMD EPYC, Intel Xeon).", "relaxation of the lowest candidates by B3LYP-D4 in C-PCM water, in PySCF, 8 runs (28 atoms): 258 to 972 s each on 16 vCPUs (AMD EPYC, Intel Xeon).", "search by a learned potential (OrbMol-v2) plus a model of solvation, 7 runs (11 to 28 atoms): 76 to 1,456 s each on 16 vCPUs (AMD EPYC, Intel Xeon).", "vibrations by B3LYP-D4 in C-PCM water, in PySCF, 9 runs (28 atoms): 701 to 1,312 s each on 32 vCPUs (AMD EPYC, Intel Xeon).", "def2-TZVPD single points in PySCF, in four functionals in SMD water, and in ωB97M-V also in C-PCM and a vacuum, 12 runs (28 atoms): 752 to 1,610 s each on 8 vCPUs (AMD EPYC, Intel Xeon).", "relaxation of the lowest candidates by B3LYP-D4 in C-PCM water, in PySCF (17 atoms): 384 s on 8 vCPUs (AMD EPYC).", "vibrations by B3LYP-D4 in C-PCM water, in PySCF (17 atoms): 332 s on 16 vCPUs (AMD EPYC).", "relaxation of the lowest candidates by B3LYP-D4 in C-PCM water, in PySCF, 4 runs (2 to 11 atoms): 16 to 324 s each on 4 vCPUs (AMD EPYC, Intel Xeon).", "vibrations by B3LYP-D4 in C-PCM water, in PySCF, 4 runs (2 to 11 atoms): 7 to 174 s each on 4 vCPUs (AMD EPYC, Intel Xeon).", "search by a learned potential (OrbMol-v2) plus a model of solvation, 2 runs (2 to 8 atoms): 9 to 180 s each on 4 vCPUs (AMD EPYC).", "def2-TZVPD single points in PySCF, in four functionals in SMD water, and in ωB97M-V also in C-PCM and a vacuum, 5 runs (2 to 17 atoms): 9 to 413 s each on 4 vCPUs (AMD EPYC, Intel Xeon)."]}